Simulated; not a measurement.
{"material": "amorphous Si₁O₁.₂₂N₀.₅₂ on monolayer WS₂", "family": "amorphous insulators on monolayer channels", "design": {"channel": "WS2", "host": "Si", "guest": null, "share": 0.2, "nitrogen": 0.3}, "what": "one periodic stack of amorphous Si₁O₁.₂₂N₀.₅₂ and monolayer WS₂, with two interfaces", "formula": "W12H8N26O61S24Si48", "method": "A stack is periodic, with one perfect trigonal prismatic sheet of 12 formula units between the two faces of a film of the insulator. The film was melted and quenched alone by the learned potential PET-MAD, with every mass set to 25 u, and four hydrogens on each face, which extra anions balance (two H₂O in an oxide). Restraints kept it within 21 Å, the anions apart, and each hydrogen on an anion near its face. That potential, with D3's dispersion, laid the sheet on the film and set the stack's height. Then r²SCAN+rVV10 relaxed its atoms for up to about eight steps at Γ, and r²SCAN at one other k-point lined up the sheet and the film's middle by the potentials at their atoms. The insulator's edges are medians over 6 cells of the glass alone, which PET-MAD quenched and r²SCAN relaxed. They are from PBE0 with 1/ε∞ of exact exchange, in one snapshot of PET-MAD's zero-point and 300 K vibrations. The sheet is cut from the 2H crystal, as r²SCAN+rVV10 relaxes that. Its edges are the free sheet's in HSE06, each moved as spin–orbit coupling moves r²SCAN's. The code is our DFT code, but for the crystal, the spin–orbit shifts and the glass's ε∞, which are VASP's.", "check_against_measurements": {"summary": "This method failed its check, against 20 barriers for holes by photoemission on MoS₂ and WS₂ of one or more layers. A change of insulator was 1.31 eV off (root mean square), where 0.5 was allowed and predicting no change gives 1.28. The values were 1.0 eV off, and the worst, one each of TiO₂ and ZnO, 2.5 eV. Three changes of channel on silica were 0.95 eV off, against 0.57. Six conduction edges by internal photoemission were from 0.4 eV too low to 1.4 eV too high. These figures are from before hydrogen was tethered to the anions in the melt. The channel's gap, which the barrier for electrons subtracts, is unchecked, as are the density, the permittivity and the bonds.", "properties": {}}, "caveats": ["The barriers rest on the dipoles of the film's faces, which the potential and the assumed amount of hydrogen set, and the standard errors leave that out. The potential feels no long-range field, and nothing keeps a film unpolarised. So a stack's barriers are for the film's middle, between faces whose own can differ by 2 eV. An insulator that is grown on a sheet may meet it quite differently, and its screening of the sheet's gap isn't included.", "A stack has a gap if r²SCAN gives it over 0.3 eV at its one k-point. The others are averaged in, and the mean is unsound if they are the majority.", "By our own rule, a cell is partly crystallised if its cations' strongest Bragg peak is over half a perfect crystal's. Glassy ones have 0.15 to 0.4 of it, and some lie between.", "The hybrid's gaps of these glasses can miss those of real films by about 2 eV either way. Silica's is 9.9 eV against a measured 8.9 (Afanas'ev and Stesmans, 2000).", "The quick quench leaves defects in some films, such as molecules of water, or silicon with under four anions."], "against_photoemission": "This very pair wasn't compared. In the check's SiO₂ on monolayer WS₂, the barrier for holes is 0.97 eV above one group's measured value. In the check's SiO₂ on multilayer WS₂, the insulator's conduction edge over the channel's valence edge is 0.59 eV above one group's measured value, and the barrier for holes is 0.85 eV above one group's measured value. Nitrogen moves the valence edge, and this design may miss by another amount.", "this_stack": {"electron_barrier_ev": 1.323, "hole_barrier_ev": 3.162, "r2scan_gap_at_one_k_point_ev": 0.032}, "mean_of_all_stacks": {"electron_barrier_ev": 2.387, "hole_barrier_ev": 2.098, "percent_with_a_gap": 56.25}, "partly_crystallised": false, "strongest_bragg_peak_of_the_cations": 0.249, "closest_pair_across_without_hydrogen": {"atoms": "S–Si", "angstrom": 2.14}, "hydrogens_on_no_anion": 0, "oxygens_with_two_or_more_hydrogens": 1, "silicons_with_under_four_anions": 2, "quench_ps": 13.8, "structure_from_learned_potential": {"lattice_angstrom": [[10.97, 0.0, 0.0], [-5.485, 9.5, 0.0], [0.0, 0.0, 27.288]], "sites_fractional": [["W", 0.1414, 0.687, 0.0589], ["S", 0.8081, 0.3539, 0.0014], ["S", 0.8067, 0.3533, 0.1157], ["W", 0.3076, 0.02, 0.0596], ["S", 0.974, 0.6867, 0.0015], ["S", 0.9747, 0.6862, 0.1159], ["W", 0.1405, 0.1858, 0.0601], ["S", 0.8049, 0.8537, 0.0053], ["S", 0.8071, 0.8536, 0.1159], ["W", 0.3066, 0.5193, 0.0601], ["S", 0.9757, 0.1875, 0.0024], ["S", 0.9734, 0.1875, 0.1173], ["W", 0.4735, 0.8527, 0.0599], ["S", 0.1414, 0.5195, 0.0021], ["S", 0.1391, 0.5204, 0.1165], ["W", 0.474, 0.3531, 0.0598], ["S", 0.1418, 0.021, 0.0023], ["S", 0.1401, 0.0184, 0.1173], ["W", 0.6362, 0.6825, 0.0601], ["S", 0.3069, 0.3528, 0.0026], ["S", 0.3076, 0.353, 0.1174], ["W", 0.8077, 0.0241, 0.0596], ["S", 0.4714, 0.6852, 0.0031], ["S", 0.4735, 0.6862, 0.1177], ["W", 0.6402, 0.1871, 0.0587], ["S", 0.3086, 0.8542, 0.0021], ["S", 0.3067, 0.8529, 0.117], ["W", 0.807, 0.5202, 0.059], ["S", 0.4732, 0.1868, 0.0019], ["S", 0.4751, 0.1869, 0.1168], ["W", 0.9772, 0.8536, 0.0594], ["S", 0.6397, 0.5192, 0.0022], ["S", 0.6418, 0.5199, 0.1172], ["W", 0.9741, 0.3534, 0.0592], ["S", 0.6392, 0.019, 0.0022], ["S", 0.6412, 0.0225, 0.116], ["O", 0.272, 0.7419, 0.4008], ["N", 0.4207, 0.7088, 0.5134], ["Si", 0.2126, 0.73, 0.2918], ["O", 0.8108, 0.8063, 0.7456], ["Si", 0.9371, 0.4215, 0.4131], ["O", 0.9238, 0.2148, 0.8475], ["O", 0.6292, 0.0104, 0.8421], ["O", 0.2617, 0.0305, 0.5642], ["O", 0.4069, 0.4197, 0.3271], ["Si", 0.5183, 0.9309, 0.7955], ["O", 0.5023, 0.0968, 0.271], ["N", 0.1385, 0.6237, 0.6705], ["O", 0.1116, 0.506, 0.5358], ["Si", 0.7895, 0.3232, 0.3407], ["Si", 0.1306, 0.0492, 0.5481], ["O", 0.5583, 0.7505, 0.3477], ["Si", 0.5525, 0.3797, 0.477], ["N", 0.0863, 0.655, 0.7718], ["O", 0.8519, 0.7035, 0.2072], ["Si", 0.9681, 0.2159, 0.3003], ["Si", 0.5554, 0.6545, 0.3923], ["Si", 0.9546, 0.381, 0.5185], ["O", 0.4641, 0.9691, 0.5528], ["O", 0.9363, 0.4571, 0.4684], ["N", 0.1536, 0.2091, 0.5725], ["O", 0.5048, 0.5226, 0.4883], ["N", 0.8948, 0.3222, 0.2953], ["Si", 0.2659, 0.3421, 0.6121], ["Si", 0.568, 0.6992, 0.4965], ["Si", 0.7198, 0.8436, 0.7815], ["Si", 0.2559, 0.5644, 0.6811], ["N", 0.2474, 0.9935, 0.4102], ["O", 0.0509, 0.6289, 0.2763], ["N", 0.5098, 0.3001, 0.8125], ["Si", 0.7741, 0.648, 0.7327], ["O", 0.3249, 0.8194, 0.2479], ["Si", 0.796, 0.8562, 0.926], ["Si", 0.2243, 0.6329, 0.7895], ["N", 0.6056, 0.9047, 0.2725], ["O", 0.102, 0.4471, 0.2376], ["O", 0.7927, 0.7341, 0.6175], ["O", 0.8026, 0.9993, 0.9078], ["O", 0.0955, 0.4712, 0.3945], ["Si", 0.5272, 0.2997, 0.6462], ["N", 0.1125, 0.4746, 0.8223], ["N", 0.969, 0.0966, 0.2602], ["Si", 0.3003, 0.8775, 0.4345], ["O", 0.8643, 0.4918, 0.3699], ["Si", 0.3539, 0.4308, 0.4541], ["O", 0.3494, 0.3676, 0.7628], ["N", 0.9435, 0.228, 0.5093], ["O", 0.6282, 0.7096, 0.8166], ["N", 0.374, 0.5449, 0.4067], ["O", 0.5924, 0.6298, 0.2679], ["O", 0.9272, 0.4291, 0.7352], ["Si", 0.2351, 0.1343, 0.4389], ["O", 0.0787, 0.2702, 0.7615], ["N", 0.5252, 0.2639, 0.7062], ["Si", 0.5037, 0.2035, 0.7598], ["O", 0.8527, 0.4552, 0.2147], ["O", 0.687, 0.5327, 0.8692], ["Si", 0.8304, 0.7583, 0.5597], ["O", 0.644, 0.5781, 0.373], ["Si", 0.7548, 0.5975, 0.6501], ["Si", 0.2677, 0.2697, 0.3398], ["N", 0.1984, 0.2511, 0.8426], ["O", 0.8362, 0.9718, 0.8137], ["O", 0.82, 0.6103, 0.5427], ["O", 0.8013, 0.8336, 0.3035], ["Si", 0.9647, 0.4682, 0.2512], ["O", 0.3937, 0.3206, 0.6303], ["Si", 0.0795, 0.2994, 0.8213], ["N", 0.2241, 0.3955, 0.6714], ["N", 0.6788, 0.4175, 0.4397], ["O", 0.5103, 0.1696, 0.6128], ["O", 0.9287, 0.8469, 0.9056], ["O", 0.3216, 0.919, 0.6393], ["Si", 0.6368, 0.7805, 0.2951], ["Si", 0.6857, 0.4377, 0.8235], ["Si", 0.7353, 0.4451, 0.5618], ["N", 0.4316, 0.4835, 0.8612], ["Si", 0.9373, 0.9845, 0.3094], ["Si", 0.4043, 0.8607, 0.5073], ["O", 0.8283, 0.265, 0.3903], ["O", 0.6237, 0.7514, 0.4407], ["Si", 0.2737, 0.591, 0.5505], ["Si", 0.4717, 0.468, 0.2707], ["N", 0.6052, 0.9362, 0.2157], ["O", 0.1897, 0.2065, 0.3916], ["Si", 0.2781, 0.7573, 0.6374], ["N", 0.8197, 0.4022, 0.8288], ["O", 0.2666, 0.7154, 0.5812], ["O", 0.0562, 0.9563, 0.3328], ["N", 0.3205, 0.1529, 0.3203], ["Si", 0.9689, 0.4794, 0.7931], ["N", 0.8929, 0.6423, 0.6931], ["O", 0.1522, 0.3209, 0.3121], ["Si", 0.0096, 0.5942, 0.712], ["O", 0.6453, 0.5886, 0.6934], ["Si", 0.2551, 0.594, 0.3816], ["N", 0.3881, 0.2922, 0.451], ["Si", 0.2231, 0.4749, 0.2766], ["O", 0.5849, 0.3558, 0.5323], ["Si", 0.5998, 0.6162, 0.8656], ["Si", 0.2125, 0.9864, 0.3469], ["N", 0.6327, 0.3205, 0.3361], ["Si", 0.492, 0.2268, 0.2958], ["N", 0.1262, 0.1, 0.4877], ["O", 0.4655, 0.945, 0.4541], ["Si", 0.3733, 0.3446, 0.8212], ["Si", 0.6887, 0.4585, 0.3827], ["O", 0.6102, 0.8897, 0.759], ["O", 0.7026, 0.7675, 0.5319], ["N", 0.2617, 0.6108, 0.3169], ["Si", 0.4858, 0.9479, 0.2528], ["O", 0.9164, 0.0981, 0.3439], ["O", 0.4835, 0.0504, 0.775], ["O", 0.6446, 0.723, 0.9117], ["O", 0.231, 0.8598, 0.3257], ["O", 0.3886, 0.709, 0.6609], ["O", 0.3396, 0.4659, 0.2431], ["O", 0.9829, 0.8997, 0.5557], ["O", 0.3691, 0.778, 0.8052], ["Si", 0.0946, 0.2351, 0.5128], ["O", 0.3155, 0.4928, 0.5836], ["O", 0.8376, 0.3816, 0.5558], ["O", 0.2407, 0.8179, 0.49], ["O", 0.7414, 0.5465, 0.7783], ["Si", 0.3895, 0.025, 0.5912], ["N", 0.6824, 0.4411, 0.6217], ["Si", 0.7943, 0.0533, 0.8531], ["O", 0.5049, 0.3455, 0.2551], ["O", 0.2193, 0.3857, 0.4867], ["O", 0.2673, 0.5491, 0.743], ["Si", 0.2242, 0.3692, 0.7329], ["H", 0.0002, 0.1002, 0.2252], ["H", 0.8546, 0.6151, 0.2089], ["H", 0.698, 0.0268, 0.2095], ["H", 0.7748, 0.6863, 0.2282], ["H", 0.3528, 0.4872, 0.8792], ["H", 0.9579, 0.7905, 0.9244], ["H", 0.1911, 0.2282, 0.879], ["H", 0.83, 0.3602, 0.8605]]}, "structure_after_r2scan": {"lattice_angstrom": [[10.97, 0.0, 0.0], [-5.485, 9.5, 0.0], [0.0, 0.0, 27.288]], "sites_fractional": [["W", 0.0991, 0.6908, 0.0602], ["S", 0.7641, 0.3566, 0.0022], ["S", 0.7615, 0.3548, 0.1173], ["W", 0.2611, 0.0214, 0.0607], ["S", 0.9318, 0.6886, 0.0032], ["S", 0.9315, 0.6876, 0.117], ["W", 0.0957, 0.1877, 0.0612], ["S", 0.7619, 0.8538, 0.0065], ["S", 0.7633, 0.855, 0.1157], ["W", 0.2658, 0.5243, 0.061], ["S", 0.9329, 0.1923, 0.003], ["S", 0.9303, 0.1912, 0.1191], ["W", 0.4307, 0.8546, 0.0607], ["S", 0.0977, 0.5222, 0.0034], ["S", 0.0965, 0.5231, 0.1178], ["W", 0.4313, 0.3579, 0.061], ["S", 0.1, 0.0263, 0.0025], ["S", 0.0983, 0.0233, 0.1194], ["W", 0.5848, 0.6789, 0.0613], ["S", 0.2624, 0.355, 0.0035], ["S", 0.263, 0.3552, 0.1184], ["W", 0.766, 0.0306, 0.0607], ["S", 0.4266, 0.688, 0.0025], ["S", 0.4278, 0.6889, 0.1197], ["W", 0.5976, 0.1908, 0.0595], ["S", 0.2657, 0.8567, 0.003], ["S", 0.2641, 0.8558, 0.1181], ["W", 0.7621, 0.5212, 0.0601], ["S", 0.4282, 0.1895, 0.0031], ["S", 0.4303, 0.1887, 0.1177], ["W", 0.9404, 0.8602, 0.0608], ["S", 0.5947, 0.5196, 0.0029], ["S", 0.5975, 0.521, 0.1192], ["W", 0.9287, 0.3549, 0.0606], ["S", 0.596, 0.0228, 0.0028], ["S", 0.5963, 0.0253, 0.1172], ["O", 0.2928, 0.745, 0.3995], ["N", 0.4352, 0.7089, 0.5135], ["Si", 0.2376, 0.735, 0.2897], ["O", 0.8083, 0.7995, 0.7466], ["Si", 0.9568, 0.4255, 0.4129], ["O", 0.9201, 0.2052, 0.8446], ["O", 0.625, 0.0102, 0.8391], ["O", 0.2736, 0.0288, 0.5632], ["O", 0.4299, 0.4237, 0.3264], ["Si", 0.5153, 0.9261, 0.7934], ["O", 0.527, 0.1022, 0.2699], ["N", 0.1418, 0.6199, 0.67], ["O", 0.1265, 0.5042, 0.5367], ["Si", 0.8122, 0.3279, 0.3401], ["Si", 0.1445, 0.0497, 0.5468], ["O", 0.5737, 0.7529, 0.3478], ["Si", 0.5698, 0.3802, 0.4761], ["N", 0.0858, 0.6475, 0.7716], ["O", 0.8835, 0.7156, 0.2253], ["Si", 0.9899, 0.2183, 0.3004], ["Si", 0.5733, 0.6566, 0.3917], ["Si", 0.97, 0.3836, 0.5175], ["O", 0.4752, 0.9684, 0.553], ["O", 0.9564, 0.4644, 0.468], ["N", 0.1672, 0.2097, 0.571], ["O", 0.5212, 0.5239, 0.4876], ["N", 0.9199, 0.3272, 0.296], ["Si", 0.2774, 0.3415, 0.6121], ["Si", 0.5828, 0.7, 0.4957], ["Si", 0.7118, 0.8305, 0.7825], ["Si", 0.2591, 0.5604, 0.6811], ["N", 0.2681, 0.9959, 0.409], ["O", 0.0772, 0.6341, 0.2733], ["N", 0.5089, 0.2959, 0.8116], ["Si", 0.7757, 0.6432, 0.7329], ["O", 0.3534, 0.8253, 0.2471], ["Si", 0.7736, 0.8545, 0.9281], ["Si", 0.2228, 0.6255, 0.7904], ["N", 0.6341, 0.913, 0.2727], ["O", 0.1213, 0.4456, 0.2368], ["O", 0.8063, 0.7344, 0.6166], ["O", 0.7835, 0.9986, 0.9088], ["O", 0.115, 0.4746, 0.3941], ["Si", 0.5396, 0.3, 0.6465], ["N", 0.1105, 0.4653, 0.821], ["N", 0.9875, 0.0967, 0.2608], ["Si", 0.3187, 0.8789, 0.4335], ["O", 0.8847, 0.4963, 0.3702], ["Si", 0.3709, 0.4313, 0.4529], ["O", 0.3504, 0.3655, 0.7631], ["N", 0.9604, 0.2317, 0.507], ["O", 0.6153, 0.6905, 0.8143], ["N", 0.392, 0.5463, 0.406], ["O", 0.6112, 0.6362, 0.268], ["O", 0.9251, 0.4237, 0.7345], ["Si", 0.2534, 0.1359, 0.4375], ["O", 0.0785, 0.2641, 0.7598], ["N", 0.5426, 0.2684, 0.706], ["Si", 0.4883, 0.1934, 0.7579], ["O", 0.866, 0.4518, 0.2166], ["O", 0.6833, 0.5288, 0.8688], ["Si", 0.8441, 0.7584, 0.559], ["O", 0.6649, 0.5825, 0.3735], ["Si", 0.7642, 0.5974, 0.6499], ["Si", 0.2909, 0.2727, 0.3382], ["N", 0.1942, 0.2373, 0.8407], ["O", 0.824, 0.9535, 0.8174], ["O", 0.8333, 0.6104, 0.5419], ["O", 0.8199, 0.836, 0.3097], ["Si", 0.9861, 0.471, 0.2501], ["O", 0.4041, 0.3189, 0.6305], ["Si", 0.0779, 0.2899, 0.8204], ["N", 0.2305, 0.3927, 0.6707], ["N", 0.6966, 0.4185, 0.4392], ["O", 0.5203, 0.1689, 0.6126], ["O", 0.909, 0.8478, 0.9091], ["O", 0.3281, 0.9165, 0.6387], ["Si", 0.6587, 0.7846, 0.2961], ["Si", 0.6849, 0.433, 0.8237], ["Si", 0.749, 0.4449, 0.5613], ["N", 0.4215, 0.4746, 0.8617], ["Si", 0.9572, 0.9863, 0.3103], ["Si", 0.4186, 0.8609, 0.5073], ["O", 0.848, 0.2694, 0.3905], ["O", 0.6395, 0.7535, 0.4404], ["Si", 0.289, 0.5911, 0.5508], ["Si", 0.4952, 0.4738, 0.2697], ["N", 0.6339, 0.9444, 0.2149], ["O", 0.2123, 0.2105, 0.3902], ["Si", 0.2829, 0.7539, 0.6374], ["N", 0.8205, 0.3992, 0.8297], ["O", 0.2794, 0.7151, 0.5808], ["O", 0.08, 0.9614, 0.3322], ["N", 0.3453, 0.1573, 0.3194], ["Si", 0.9669, 0.4715, 0.7929], ["N", 0.8981, 0.6417, 0.6936], ["O", 0.1754, 0.3237, 0.3112], ["Si", 0.012, 0.5896, 0.7123], ["O", 0.651, 0.5865, 0.6916], ["Si", 0.2743, 0.5963, 0.38], ["N", 0.4054, 0.2932, 0.4508], ["Si", 0.2444, 0.477, 0.275], ["O", 0.5998, 0.3543, 0.5314], ["Si", 0.5904, 0.6071, 0.8658], ["Si", 0.2359, 0.9903, 0.3451], ["N", 0.6548, 0.3242, 0.3357], ["Si", 0.5162, 0.2322, 0.2942], ["N", 0.1434, 0.1025, 0.4864], ["O", 0.4828, 0.9459, 0.4545], ["Si", 0.371, 0.3364, 0.8216], ["Si", 0.7074, 0.4603, 0.3821], ["O", 0.6072, 0.8805, 0.7583], ["O", 0.7166, 0.768, 0.5314], ["N", 0.2817, 0.6125, 0.3156], ["Si", 0.5142, 0.9544, 0.2521], ["O", 0.9422, 0.1039, 0.3449], ["O", 0.4774, 0.041, 0.771], ["O", 0.628, 0.7188, 0.9097], ["O", 0.254, 0.8633, 0.3242], ["O", 0.3925, 0.7053, 0.6614], ["O", 0.3603, 0.4657, 0.2423], ["O", 0.9959, 0.9004, 0.5543], ["O", 0.3669, 0.7723, 0.8045], ["Si", 0.1107, 0.2373, 0.5111], ["O", 0.3313, 0.4927, 0.5833], ["O", 0.8522, 0.3823, 0.5549], ["O", 0.2558, 0.8172, 0.4888], ["O", 0.7445, 0.5401, 0.7776], ["Si", 0.4003, 0.0237, 0.5914], ["N", 0.694, 0.4415, 0.6207], ["Si", 0.7863, 0.0472, 0.8528], ["O", 0.5306, 0.3524, 0.2546], ["O", 0.2369, 0.3877, 0.4857], ["O", 0.2673, 0.5441, 0.7424], ["Si", 0.2253, 0.3634, 0.7326], ["H", 0.008, 0.0948, 0.2249], ["H", 0.8533, 0.6167, 0.2196], ["H", 0.7245, 0.0367, 0.2084], ["H", 0.8099, 0.7235, 0.2092], ["H", 0.3639, 0.4453, 0.8931], ["H", 0.9362, 0.7898, 0.9279], ["H", 0.1801, 0.2017, 0.8759], ["H", 0.8325, 0.3608, 0.862]]}, "definitions": "The barrier for holes is the channel's valence edge less the insulator's, and that for electrons is the insulator's conduction edge less the channel's. By our own rule, the glass's valence edge passes over one filled level for every 20 anions, which in oxides usually puts it 0.2 to 0.7 eV under the highest, and with nitrogen can put it further. Its conduction edge passes over up to as many empty levels that are spread over fewer than ten atoms.", "run_times": ["r²SCAN and HSE06 on the channel in our DFT code, 2 runs (3 to 12 atoms): 22 to 28 s each on 16 vCPUs (AMD EPYC, Intel Xeon).", "melt, quench and vibrations of the glass with PET-MAD, 6 runs (118 atoms): 2,823 to 2,901 s each on 4 vCPUs (AMD EPYC).", "r²SCAN relaxation of the glass in our DFT code, 6 runs (118 atoms): 81 to 374 s each on 16 vCPUs (AMD EPYC, Intel Xeon).", "levels of the glass in our DFT code, once with HSE06 and twice with dielectric-dependent PBE0, 6 runs (118 atoms): 159 to 203 s each on 16 vCPUs (AMD EPYC).", "melt and quench of the film with PET-MAD, 16 runs (143 atoms): 2,606 to 3,207 s each on 4 vCPUs (AMD EPYC).", "relaxation of the sheet on the film with PET-MAD and D3, 16 runs (179 atoms): 209 to 434 s each on 4 vCPUs (Intel Xeon).", "r²SCAN+rVV10 relaxation of the stack in our DFT code, 16 runs (179 atoms): 82 to 171 s each on 16 vCPUs (AMD EPYC)."]}